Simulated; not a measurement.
{"formula": "Ba7Cl2F12", "space_group": "P-6", "property": "Seebeck coefficient against doping and temperature", "of": {"carriers": "electrons"}, "method": {"name": "Boltzmann equation at a constant relaxation time, on r²SCAN's bands with spin–orbit coupling", "program": "The DFT code and BoltzTraP2 26.3.1", "known_error": "In our only tests with gaps over 1 eV in r²SCAN, on three oxides and TiCoSb, whose gaps reach 2.2 eV, it fell short of all 14 measured coefficients, typically by a third. Our checks add no k-points between the lines that a note describes, so a value can occasionally be off by several times what they show, above all where many bands cross near an edge, as in a supercell."}, "notes": ["Each mass is that of one parabolic band with as many electrons and the same conductivity or Seebeck coefficient.", "The values without an axis are for grains of all orientations side by side.", "While one sign of carrier conducts, the coefficient depends on how the relaxation time changes with energy, and not on its length. The second set of values has scattering in proportion to the density of states, which in doped crystals missed measurements by more, nearly always falling short, and sometimes had the wrong sign.", "The highest power factor is sought among the dopings of 10¹⁷ to 10²¹ per cm³ that give the coefficient the carriers' own sign, and leave the Fermi level within 0.5 eV of the gap.", "Doping only moves the Fermi level in the static crystal's bands, which is crude at 10²¹ per cm³. Phonon drag and polarons are left out, and whether the crystal can be so doped or so heated isn't calculated.", "The remaining notes are on the crystal's structure and ground state.", "The gap of a halide in r²SCAN is typically 25 to 35% too narrow, by our tests."], "structure": {"cell": {"a": 10.638, "c": 4.166}, "sites": [["Ba", "1a", 0, 0, 0], ["Ba", "3j", 0.409, 0.1095, 0], ["Ba", "3k", 0.1128, 0.7112, 0.5], ["Cl", "1c", "1/3", "2/3", 0], ["Cl", "1f", "2/3", "1/3", 0.5], ["F", "3j", 0.1217, 0.2767, 0], ["F", "3j", 0.4314, 0.3688, 0], ["F", "3k", 0.0494, 0.4358, 0.5], ["F", "3k", 0.2159, 0.1179, 0.5]], "relaxed_in": "r²SCAN", "starting_structure": "a calculated one from the Materials Project"}, "values": {"net_doping_per_cm3": [1e+18, 1e+19, 1e+20, 1e+21], "seebeck_coefficient_microvolt_per_K": {"300 K": [-442, -249, -90, -8], "600 K": [-532, -336, -153, -24], "900 K": [-582, -385, -194, -45]}, "seebeck_coefficient_with_scattering_by_density_of_states_microvolt_per_K": {"300 K": [-396, -205, -59, -26], "600 K": [-483, -287, -110, -30], "900 K": [-533, -336, -149, -31]}, "seebeck_coefficient_by_axis_microvolt_per_K": {"a": {"300 K": [-441, -248, -88, 24], "600 K": [-528, -331, -146, 18], "900 K": [-570, -373, -179, -4]}, "c": {"300 K": [-444, -251, -92, -23], "600 K": [-538, -342, -161, -43], "900 K": [-595, -398, -209, -64]}}, "conductivity_over_relaxation_time_1e18_per_ohm_m_s": {"300 K": [0.042, 0.42, 4.0, 25], "600 K": [0.04, 0.4, 3.9, 24], "900 K": [0.038, 0.38, 3.7, 24]}, "conductivity_over_relaxation_time_by_axis_1e18_per_ohm_m_s": {"a": {"300 K": [0.035, 0.34, 3.3, 12], "600 K": [0.032, 0.32, 3.1, 11], "900 K": [0.029, 0.29, 2.8, 11]}, "c": {"300 K": [0.057, 0.57, 5.6, 51], "600 K": [0.056, 0.56, 5.6, 51], "900 K": [0.055, 0.55, 5.5, 50]}}, "fermi_level_above_the_conduction_band_bottom_eV": {"300 K": [-0.07, 0.0, 0.11, 0.46], "600 K": [-0.19, -0.07, 0.09, 0.46], "900 K": [-0.34, -0.16, 0.05, 0.46]}, "conductivity_mass_in_electron_masses": {"300 K": [0.67, 0.67, 0.7, 1.1], "600 K": [0.7, 0.7, 0.72, 1.1], "900 K": [0.74, 0.74, 0.77, 1.2]}, "seebeck_mass_in_electron_masses": {"300 K": [0.67, 0.67, 0.68, null], "600 K": [0.68, 0.68, 0.68, 0.4], "900 K": [0.66, 0.66, 0.66, 0.51]}, "highest_power_factor_over_relaxation_time_1e10_W_per_m_K2_s": {"300 K": 3.5, "600 K": 9.2, "900 K": 14}, "doping_at_that_power_factor_per_cm3": {"300 K": 5e+19, "600 K": 1e+20, "900 K": 2e+20}, "seebeck_coefficient_at_that_power_factor_microvolt_per_K": {"300 K": -132, "600 K": -142, "900 K": -159}, "gap_of_these_bands_eV": 6.67}, "ground_state": {"method": "r²SCAN", "program": "dft", "energy_above_hull_meV_per_atom": 2, "magnetic_order": "none"}, "notes_on_the_results": {"notes": ["The bands have a gap of 6.67 eV, against a gap of 6.71 eV without spin–orbit coupling.", "Within 0.3 eV of their bottom, the conduction bands have minima at Γ (one valley).", "The sums count the calculated bands' states within 1.2 eV of the band edges, with BoltzTraP2's limit on the Fermi function's argument (fd._FD_XMAX) set to 60. For the second set, our script finds the mean squared velocity at each energy in bins of 0.005 meV, on up to eight randomly shifted k-meshes.", "BoltzTraP2 interpolated the bands from 269 k-points that symmetry leaves distinct, and misses further points near the edges by about 1 meV. The crystal's lattice planes lie up to 9.2 Å apart, so each k-point near a band edge was put on a line of 16 across the zone, at right angles to those planes. As a check, the sums were repeated with lines of half as many, with other random shifts. That changes the given tables of Seebeck coefficients and conductivities by 1% or less, with a coefficient's size taken as at least 86 μV/K and at most 500. A Seebeck mass is also null where the coefficient is under 10 μV/K in size."]}, "run_times": {"this_property": ["r²SCAN+SOC single point with band energies, 3 runs (21 atoms, 54 k-points): from 32 s (bands at 12 k-points) to 66 s (bands at 20 k-points) on 16 vCPUs, summing to 2.5 min.", "r²SCAN+SOC single point with band energies (21 atoms, 54 k-points, bands at 220 k-points): 4.2 min on 16 vCPUs (Intel Xeon).", "BoltzTraP2, band interpolation and Boltzmann transport, 2 runs (21 atoms, 50 bands): 44 s (146 irreducible k-points) and 47 s (269 irreducible k-points) on 4 vCPUs (AMD EPYC).", "BoltzTraP2, band interpolation and search for valleys (21 atoms, 50 bands, 55 irreducible k-points): 2 s on 4 vCPUs (Intel Xeon).", "Together these used 1.9 vCPU-hours."]}}